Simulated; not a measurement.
{"formula": "Ba2Zr6BBr17", "space_group": "I4/m", "property": "refractive index and optical absorption", "method": {"name": "r²SCAN+rVV10 by independent particles, moved to HSE06's gap, without excitons, local fields, phonons or spin–orbit coupling", "program": "dft", "known_error": "In our tests on 54 crystals with direct gaps over 1.2 eV, it missed the refractive index measured below the gap by 3% on average, while Abbe numbers were about a quarter too high, and absorption near the edge was often only half the measured."}, "notes": ["The onsets share the error of HSE06's gap. In our tests on 150 semiconductors to which it gave 1 to 4 eV, HSE06 missed the measured gap by 0.3 eV on average, and was up to about 1 eV too narrow in ionic ones.", "Coordinates of k are in the reciprocal axes of the conventional cell.", "The remaining notes are on the crystal's structure and ground state.", "The gap of a halide in r²SCAN+rVV10 is typically 25 to 35% too narrow, by our tests."], "values": {"refractive_index_at_long_wavelengths": 2.41, "electronic_permittivity": 5.8, "refractive_index_at_589_nm": 2.6, "refractive_index_at_589_nm_by_polarisation": {"across c": 2.57, "along c": 2.66}, "birefringence_at_long_wavelengths": 0.045, "birefringence_at_589_nm": 0.087, "abbe_number": null, "onset_of_direct_absorption_at_1_per_μm_eV": 1.62, "onset_above_band_gap_eV": 0.05, "onset_of_direct_absorption_at_10_per_μm_eV": 1.8, "direct_absorption_at_589_nm_per_μm": 0, "efficiency_of_an_ideal_solar_cell_0.5_μm_thick_by_direct_absorption_percent": 17.5}, "structure": {"cell": {"a": 11.995, "c": 10.345}, "sites": [["Ba", "4d", 0, 0.5, 0.25], ["Zr", "4e", 0, 0, 0.2267], ["Zr", "8h", 0.0696, 0.1811, 0], ["B", "2a", 0, 0, 0], ["Br", "2b", 0, 0, 0.5], ["Br", "8h", 0.1449, 0.4074, 0], ["Br", "8h", 0.1274, 0.712, 0], ["Br", "16i", 0.0839, 0.2075, 0.257]], "relaxed_in": "r²SCAN+rVV10", "starting_structure": "a guess, made by putting other elements into another crystal's structure, and relaxing or resizing it with learned potentials"}, "ground_state": {"method": "r²SCAN+rVV10", "program": "dft", "energy_above_hull_meV_per_atom": 0, "magnetic_order": "none"}, "notes_on_the_results": {"notes": ["Every transition is moved up by 0.44 eV, which makes the least direct gap 1.60 eV, as in HSE06. The band gap in HSE06 is 1.57 eV, and without phonons nothing is absorbed between the two.", "The transition across r²SCAN+rVV10's least direct gap, at a point near k = (0, 0, 0.51), is weak: its Kane energy 2|p|²/m is 0.10 eV, as a mean over polarisations (0.14 across c and 0.00 along c). That is summed over the 2 transitions within about 0.03 eV of the lowest. The first transition at that point whose mean Kane energy is 1 eV or more lies 1.11 eV higher.", "Some polarisation reaches 1 per μm at 1.61 eV, and at 1.71 eV all of them do, a spread of 0.11 eV. By axis, it is first reached at 1.61 eV across c and 1.71 eV along c.", "Up to 9 eV, the mean ε₂, smoothed by 0.1 eV, has 5 peaks, of which the lowest in energy and the most prominent are 1.9 at 1.8 eV, 12 at 2.9 eV, 4.8 at 5.4 eV and 5.9 at 7.5 eV.", "The mean index rises by 1.2558 from 656 to 486 nm, for an Abbe number of 1.3, which doesn't count, since the crystal absorbs at or near those wavelengths.", "Sunlight (AM1.5G) offers 26.7 mA/cm² above the band gap of 1.57 eV, of which a film 500 nm thick on a mirror, with no reflection at its front, absorbs 15.1. With only the radiative loss of a perfect absorber with that gap, a film's efficiency would be 17.5%."]}, "run_times": {"this_property": ["HSE06 single point with band energies (26 atoms, 3×3×3 k-mesh, bands at 7 k-points): 58 s on 32 vCPUs (Intel Xeon).", "r²SCAN+rVV10 single point with independent-particle optics (26 atoms, 3×3×3 k-mesh, 278 bands, k·p interpolation between the k-points): 4.8 min on 4 vCPUs (Intel Xeon).", "r²SCAN+rVV10 single point with independent-particle optics (26 atoms, 3×3×3 k-mesh, 1 k-point for the optics, 81 empty bands): 37 s on 16 vCPUs (Intel Xeon).", "Together these used 60 vCPU-minutes."]}}